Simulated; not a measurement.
{"property": "formation energy and charge levels of a defect in a 2D semiconductor or insulator", "host": "monolayer WSe₂ (2H)", "formula": "WSe2", "defect": "an interstitial of H inside the layer", "symbol": "H_i", "series": ["Interstitials in monolayer WSe₂, with what is put in changing", "Monolayers with H as an interstitial, with the host changing", "H_i in monolayer WSe₂, with the biaxial strain changing"], "method": "Plane-wave PAW DFT in our DFT code, on a free-standing monolayer that repeats only in its plane, with no symmetry and no vibrations. r²SCAN+rVV10 made 68 rough relaxations in a cell of 48 sites at one k-point, from different sites, remade bonds, random moves and net spins, and from the lowest neutral shapes among 120 relaxations in the learned potential PET-MAD and in another. r²SCAN+rVV10 relaxed the lowest few at each charge in the main cell of 108 sites at Γ, and HSE06, which has no dispersion here, relaxed the lowest few of those, and each charge's shape at the next. r²SCAN+rVV10 also tried HSE06's lowest. rev-vdW-DF2 relaxed only r²SCAN+rVV10's lowest, or failing that HSE06's. Each of these three functionals has its own lattice, which is held. Forces were brought under 0.025 eV/Å. The charges from −2 to +2 were tried. The screened hybrid is a single point on HSE06's structure. It is r²SCAN with a share of exact exchange that follows the sheet's calculated screening, from 6% at short range to 100% at long range. Spin–orbit coupling is only in the values that name it, which are single points with any moment along the normal. Each listed charge's lowest state in the main cell was tested by our DFT code's search for lower electronic states. A charged cell is corrected to a lone defect by our own form of the dielectric-slab correction (after Komsa and others, Phys. Rev. X 4, 031044), with r²SCAN+rVV10's static polarisabilities and the far atoms' potentials.", "lab_check_and_known_error": "This kind missed its lab check for levels, sites and ionisation energies, and passed it for the type of doping. The levels were measured by tunnelling in Mo and W dichalcogenides on substrates, while these sheets are free, and are themselves uncertain by 0.1 to 0.35 eV. With spin–orbit shifts added, HSE06's one-electron levels missed 21 measured depths by 0.30 eV on average (14% of the gap, against a mark of 10%), mostly by being shallower, and ordered 87% of clearly different pairs rightly. Its charge transition levels missed 12 by 0.29 eV (15%), the screened hybrid's by 0.27 (14%), and both ordered only 55% rightly. HSE06 had the measured type of doping in 24 of 26 cases, and the site, shape or spin in 10 of 14, some of them measured on thicker crystals, and two hosts' ionisation energies missed by 3% on average. Before doubtful measurements were set aside those were 25 of 29, 10 of 15 and, for three hosts, 6%. No formation energy was checked against a measurement. In r²SCAN+rVV10, and mostly in Mo and W dichalcogenides, a cell about twice as large moved formation energies and levels by 0.02 eV on average (under 1% of the mean energy or gap), though a shallow carrier's can move by 0.2. In that functional VASP repeated 49 formation energies to 0.02 eV on average (0.7% of their mean size), and 99 levels to under 0.01 eV (0.3% of the gap). In 59 cases from across this kind, a search with three times the starts found an HSE06 state that was over 0.1 eV lower (4% of a typical gap) at 10 of 195 charges, by up to 0.85 eV, though at none in a Mo or W dichalcogenide.", "definitions": "A defect counts as named while its guests stay near their sites and no other atom leaves its own by most of a bond. Other defects of the same atoms, such as swaps, weren't searched in full. Charge transition levels are thermodynamic, between the lowest shapes and spins found at each charge, and include the weakly screened energy of charging a sheet in vacuum. Of the band gaps, only the screened hybrid's and G₀W₀'s have that energy too, so a level just beyond another method's edge (a negative depth) can be inside a free sheet's gap. The screened hybrid's depths can be a few tenths of an eV too large, as its gap is mostly wider than G₀W₀'s and lacks spin–orbit coupling. A substrate or a dielectric would narrow the gap, and make donors and acceptors shallower. A carrier spreads over the cell if its mean weight on the outer half of the atoms is over 60% of that on all. A charge that is only such a carrier isn't counted, and a method that doesn't hold a charge has no value for its levels. A defect that is positive at mid-gap acts as a donor, and one that is negative as an acceptor, while a neutral one may still be a deep trap. There two charges are given where a level lies within 0.1 eV, and a neutral defect's spread carrier counts as given up. The screening length is 2π times the in-plane polarisability. One-electron levels are Kohn–Sham eigenvalues above that method's valence band, aligned by the far atoms with no charge correction. They're among the ten bands on either side of the last filled one, less those that spread over the cell. Without spin or spin–orbit coupling each holds two electrons. HSE06's solid reservoirs have r²SCAN+rVV10's cells, which are scaled to its own minimum unless they hold layers, chains or molecules. In a limit that is rich in one of the host's elements, the monolayer sets the other's, and no further compound is considered. A method in which the monolayer is unstable against its elements has no such limits. Heights count from the bent sheet, and nearest atoms are in Å from the defect's middle, with z along the normal. Moments are Hirshfeld's. A small v is a vacancy.", "notes": ["At the charge +2, r²SCAN+rVV10 didn't hold a further hole at the defect.", "In HSE06 the level to the charge -2 lies well inside the conduction band, and isn't listed."], "host_values": {"lattice_constants_Å": {"HSE06": [3.287], "r²SCAN+rVV10": [3.299], "rev-vdW-DF2": [3.304]}, "bonds_in_HSE06_Å": {"W–Se": [2.52]}, "band_gap_eV": {"HSE06": 2.08, "screened hybrid": 2.58, "r²SCAN+rVV10": 1.7, "rev-vdW-DF2": 1.6, "r²SCAN+rVV10 with spin–orbit coupling": 1.41, "G₀W₀ from r²SCAN, on HSE06's structure": 2.35}, "valence_band_from_the_vacuum_eV": {"HSE06": -5.47, "screened hybrid": -5.77, "r²SCAN+rVV10": -5.34, "rev-vdW-DF2": -5.31, "r²SCAN+rVV10 with spin–orbit coupling": -5.09}, "static_screening_length_in_r²SCAN+rVV10_Å": 44.1, "formation_energy_eV_per_formula_unit": {"HSE06": -1.94, "r²SCAN+rVV10": -1.62, "rev-vdW-DF2": -1.48}}, "formation_energy_when_neutral_eV": {"from H₂ gas": {"HSE06": 1.45, "r²SCAN+rVV10": 1.38, "rev-vdW-DF2": 1.37}}, "energy_released_as_the_free_neutral_atom_joins_the_sheet_eV": {"HSE06": 0.82, "r²SCAN+rVV10": 0.95, "rev-vdW-DF2": 1.06}, "charge_with_the_Fermi_level_at_mid_gap": {"HSE06": "+1", "screened hybrid": "+1", "r²SCAN+rVV10": "+1", "rev-vdW-DF2": "+1"}, "charges_stable_within_the_gap": {"HSE06": [1, 0], "screened hybrid": [1, 0, -1]}, "charge_transition_levels": [{"transition": "(+1/0)", "from_the_vacuum_eV": {"HSE06": -4.2, "screened hybrid": -4.22, "r²SCAN+rVV10": -4.24, "rev-vdW-DF2": -4.28, "r²SCAN+rVV10 with spin–orbit coupling": -4.25}, "above_the_valence_band_eV": {"HSE06": 1.27, "screened hybrid": 1.55, "r²SCAN+rVV10": 1.1, "rev-vdW-DF2": 1.03, "r²SCAN+rVV10 with spin–orbit coupling": 0.83}, "below_the_conduction_band_eV": {"HSE06": 0.8, "screened hybrid": 1.03, "r²SCAN+rVV10": 0.6, "rev-vdW-DF2": 0.56, "r²SCAN+rVV10 with spin–orbit coupling": 0.58}}, {"transition": "(0/-1)", "from_the_vacuum_eV": {"HSE06": -3.3, "screened hybrid": -3.34, "r²SCAN+rVV10": -3.43, "rev-vdW-DF2": -3.51, "r²SCAN+rVV10 with spin–orbit coupling": -3.44}, "above_the_valence_band_eV": {"HSE06": 2.18, "screened hybrid": 2.43, "r²SCAN+rVV10": 1.91, "rev-vdW-DF2": 1.8, "r²SCAN+rVV10 with spin–orbit coupling": 1.65}, "below_the_conduction_band_eV": {"HSE06": -0.1, "screened hybrid": 0.15, "r²SCAN+rVV10": -0.21, "rev-vdW-DF2": -0.21, "r²SCAN+rVV10 with spin–orbit coupling": -0.24}}], "agreement_of_the_methods": "HSE06, r²SCAN+rVV10 and rev-vdW-DF2 agree on the sign of the formation energy from the elements, and span 0.08 eV, or 6% of the largest. HSE06, screened hybrid, r²SCAN+rVV10 and rev-vdW-DF2 agree on its charge at mid-gap. From the vacuum, the 4 functionals' (+1/0) levels span 0.08 eV, or 4% of HSE06's gap. From the vacuum, the 4 functionals' (0/-1) levels span 0.21 eV, or 10% of HSE06's gap.", "states": [{"charge": 1, "method": "HSE06", "net_spin_μB": 0, "structure": "One H lies in the sheet's middle plane, in a hollow, with 3 W at 1.92 Å.", "Bader_charges_e": ["H -0.39"], "one_electron_levels_in_the_gap_eV": {"HSE06": [], "r²SCAN+rVV10 with spin–orbit coupling": []}, "charge_correction_eV": 0.74, "nearest_atoms": ["H 0.00 0.00 0.00", "W 1.66 -0.96 0.00", "W 0.00 1.92 0.00", "W -1.66 -0.96 0.00", "Se 1.67 0.96 1.68", "Se 1.67 0.96 -1.68", "Se 0.00 -1.93 1.68", "Se 0.00 -1.93 -1.68", "Se -1.67 0.96 1.68", "Se -1.67 0.96 -1.68", "W 3.30 1.91 0.00", "W 0.00 -3.81 0.00", "W -3.30 1.91 0.00"]}, {"charge": 0, "method": "HSE06", "net_spin_μB": 1, "structure": "One H lies in the sheet's middle plane, bridging two atoms, with 3 W at 1.85 (×2) and 2.27 Å.", "largest_moments_μB": ["W 0.67", "W 0.06", "W 0.06"], "Bader_charges_e": ["H -0.33"], "one_electron_levels_in_the_gap_eV": {"HSE06": ["0.92: up, filled, 61% on W, 31% on Se, 8% on H"], "r²SCAN+rVV10 with spin–orbit coupling": ["0.85: filled"]}, "nearest_atoms": ["H 0.00 0.00 0.00", "W 1.57 -0.97 0.00", "W -0.05 1.85 0.00", "W -1.97 -1.14 0.00", "Se 1.60 0.92 1.70", "Se 1.60 0.92 -1.70", "Se -0.15 -1.95 1.64", "Se -0.15 -1.95 -1.64", "Se -1.76 0.85 1.64", "Se -1.76 0.85 -1.64", "W 3.21 1.85 0.00", "W -0.15 -3.87 0.00", "W -3.43 1.81 0.00"]}, {"charge": -1, "method": "HSE06", "net_spin_μB": 2, "structure": "One H lies in the sheet's middle plane, with 3 W at 1.74 and 2.23 (×2) Å.", "largest_moments_μB": ["W 0.63", "W 0.63", "W 0.24", "W 0.12"], "Bader_charges_e": ["H -0.25"], "one_electron_levels_in_the_gap_eV": {"HSE06": ["1.15: up, filled, 61% on W, 30% on Se, 10% on H", "1.21: up, filled, 63% on W, 32% on Se, 6% on H"], "r²SCAN+rVV10 with spin–orbit coupling": ["0.88: filled", "1.22: filled"]}, "charge_correction_eV": 0.75, "nearest_atoms": ["H 0.00 0.00 0.00", "W 1.51 -0.87 0.00", "W -0.21 2.22 0.00", "W -2.03 -0.93 0.00", "Se 1.43 1.10 1.65", "Se 1.43 1.10 -1.65", "Se -0.24 -1.79 -1.65", "Se -0.24 -1.79 1.65", "Se -1.84 1.06 1.62", "Se -1.84 1.06 -1.62", "W 3.08 2.05 0.00", "W -0.24 -3.69 0.00"], "next_states_found": [{"higher_by_eV": {"HSE06": 0.02}, "net_spin_μB": 2, "structure": "One H lies in the sheet's middle plane, bridging two atoms, with 2 W at 1.88 and 1.90 Å."}, {"higher_by_eV": {"HSE06": 0.05}, "net_spin_μB": 0, "structure": "One H lies in the sheet's middle plane, bridging two atoms, with 2 W at 1.83 Å. Of the host's atoms, these have drawn together: W–W from 3.29 to 2.93 Å (×2)."}]}], "run_times": ["r²SCAN+rVV10 single point in our DFT code (48 atoms): 18 s on 4 vCPUs (AMD EPYC).", "r²SCAN+rVV10 rough relaxations of the search, up to eight in turn, in our DFT code, 17 runs (49 atoms): 29 to 6,555 s each on 4 vCPUs (AMD EPYC, Intel Xeon).", "relaxations with a learned potential, and not DFT (49 atoms): 12 s on one shared H100.", "relaxations with the learned potential PET-MAD, and not DFT (49 atoms): 78 s on 16 vCPUs (AMD EPYC).", "r²SCAN+rVV10 single point in our DFT code, 5 runs (108 to 109 atoms): 47 to 134 s each on 16 vCPUs (AMD EPYC).", "r²SCAN+rVV10 relaxation in our DFT code, 10 runs (109 atoms): 62 to 334 s each on 16 vCPUs (AMD EPYC, Intel Xeon).", "HSE06 single point in our DFT code (108 atoms): 17 s on one H200.", "HSE06 relaxation in our DFT code, 6 runs (109 atoms): 15 to 65 s each on one H100.", "HSE06 relaxation in our DFT code, 6 runs (109 atoms): 13 to 45 s each on one H200.", "HSE06 search for a lower electronic state in our DFT code, 2 runs (109 atoms): 51 to 62 s each on one H200.", "r²SCAN+rVV10 search for a lower electronic state in our DFT code, 5 runs (109 atoms): 328 to 1,961 s each on 16 vCPUs (AMD EPYC, Intel Xeon).", "screened hybrid single point in our DFT code (108 atoms): 36 s on one H200.", "screened hybrid single point with a search for a lower electronic state in our DFT code, 2 runs (109 atoms): 56 to 124 s each on one H200.", "rev-vdW-DF2 single point in our DFT code (108 atoms): 42 s on 16 vCPUs (AMD EPYC).", "rev-vdW-DF2 relaxation with a search for a lower electronic state in our DFT code, 4 runs (109 atoms): 74 to 1,091 s each on 16 vCPUs (AMD EPYC, Intel Xeon).", "r²SCAN+rVV10 spin–orbit single point in our DFT code (108 atoms): 15 s on one H200.", "r²SCAN+rVV10 spin–orbit single point with a search for a lower electronic state in our DFT code (109 atoms): 26 s on one H100.", "r²SCAN+rVV10 spin–orbit single point with a search for a lower electronic state in our DFT code (109 atoms): 48 s on one H200.", "HSE06 search for a lower electronic state in our DFT code, 4 runs (109 atoms): 60 to 136 s each on one H100.", "HSE06 search for a lower electronic state in our DFT code (109 atoms): 7,373 s on 32 vCPUs (Intel Xeon).", "screened hybrid single point with a search for a lower electronic state in our DFT code (109 atoms): 3,933 s on 32 vCPUs (AMD EPYC).", "r²SCAN+rVV10 spin–orbit single point with a search for a lower electronic state in our DFT code (109 atoms): 4,317 s on 32 vCPUs (Intel Xeon).", "screened hybrid single point with a search for a lower electronic state in our DFT code (109 atoms): 180 s on one H100."]}